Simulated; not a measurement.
{"formula": "Sc4ZrN5", "space_group": "Immm", "property": "Bader charges", "method": {"name": "r²SCAN, with Bader's analysis of the density", "program": "our DFT code", "known_error": "In our tests on over 100 crystals, our DFT code's and VASP's mean charges of an element differed by 0.01 e in the median, and by about 0.3 e at most, in perchlorates, where our DFT code's match a calculation with all the electrons."}, "notes": ["A Bader charge is not an oxidation state: in a salt it's usually smaller, and in an alloy it also counts how the atoms share the space.", "Our own script averages the atoms' charges, and gives any maximum of the density on a bond between two like atoms of a non-metal or metalloid to those atoms.", "Electrons between the atoms, as in an electride, count as an atom's unless the density has a maximum there."], "structure": {"cell": {"a": 3.193, "b": 4.508, "c": 15.97}, "sites": [["Sc", "4i", 0, 0, 0.2013], ["Sc", "4i", 0, 0, 0.3977], ["Zr", "2a", 0, 0, 0], ["N", "2d", 0.5, 0, 0.5], ["N", "4j", 0.5, 0, 0.0994], ["N", "4j", 0.5, 0, 0.2999]], "relaxed_in": "r²SCAN", "starting_structure": "a calculated one from the Alexandria database"}, "values": {"mean_charges_e": {"Sc": 1.84, "Zr": 2.18, "N": -1.91}, "mean_basin_volumes_Å3": {"Sc": 8.8, "Zr": 10.9, "N": 13.8}}, "ground_state": {"method": "r²SCAN", "program": "our DFT code", "energy_above_hull_meV_per_atom": 4, "magnetic_order": "none"}, "run_times": {"this_property": ["Our DFT code, r²SCAN single point with Bader charges (10 atoms, 768 k-points): 17 s on 4 vCPUs (AMD EPYC)."]}}